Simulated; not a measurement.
{"formula": "C9H8N2O2S", "space_group": "P2_1", "property": "orbital make-up of the electronic states", "method": {"name": "r²SCAN+rVV10, with Löwdin's projections of the states", "program": "our DFT code", "known_error": "In our tests on 61 crystals, our DFT code and VASP agreed within 0.05 eV on a centre and 1 point on a share nine times in ten, but another choice of orbitals often changes a share by 10 to 60% of itself, and typically moves a centre by 0.1 eV, or by 0.3 for an early metal's d and 0.7 for a metal's p."}, "notes": ["Our DFT code projects the states on free atoms' orbitals, made orthogonal by Löwdin's method, and our own script averages over energy, so counts and shares are approximate.", "A shell's centre is the mean energy of the middle 80% of its filled states, over all its element's atoms, and its marks are the means around their 10% and 90% points. Its count includes its share of the bonds, so a formally empty shell has one too.", "Energies are from the valence-band top, and states are counted down to −12 eV. A shell may have gaps between its marks, so its centre is a mean and needn't be a level. Weight in a distant band can pull a mark far out, and the centre too.", "The shares of the highest filled and the lowest empty state are means over any states that are degenerate with them. Those within 0.3 eV can differ, since a flatter band nearby can outweigh that state.", "The rest of the states lies in shells that aren't named, such as most elements' outer s, or in no orbital, as between the atoms.", "The remaining notes are on the crystal's structure and ground state.", "In a crystal of molecules, the gap in r²SCAN+rVV10 was typically 35 to 45% narrower than by G₀W₀ in our tests."], "caution": "Some of these results are doubtful; see the notes after them.", "values": {"filled_shells": {"C 2p": {"electrons_per_atom": 2.6, "centre_eV": -5.14, "lower_mark_eV": -9.7, "upper_mark_eV": -1.1}, "H 1s": {"electrons_per_atom": 0.7, "centre_eV": -6.02, "lower_mark_eV": -10.0, "upper_mark_eV": -2.9}, "O 2p": {"electrons_per_atom": 4.3, "centre_eV": -5.77, "lower_mark_eV": -10.3, "upper_mark_eV": -2.1}, "N 2p": {"electrons_per_atom": 3.4, "centre_eV": -5.84, "lower_mark_eV": -11.2, "upper_mark_eV": -1.7}, "S 3p": {"electrons_per_atom": 4.3, "centre_eV": -1.4, "lower_mark_eV": -5.0, "upper_mark_eV": -0.1}}, "shares_within_0.3_eV_of_the_valence_band_top_percent": {"C 2p": 37, "S 3p": 36, "N 2p": 14, "O 2p": 10, "H 1s": 1, "the rest": 1}, "shares_within_0.3_eV_of_the_conduction_band_bottom_percent": {"C 2p": 58, "S 3p": 12, "N 2p": 10, "O 2p": 9, "H 1s": 3, "the rest": 8}, "shares_of_the_highest_filled_state_percent": {"C 2p": 54, "S 3p": 20, "O 2p": 14, "N 2p": 8, "H 1s": 2, "the rest": 1}, "shares_of_the_lowest_empty_state_percent": {"C 2p": 61, "S 3p": 11, "O 2p": 8, "N 2p": 8, "H 1s": 3, "the rest": 9}}, "structure": {"cell": {"a": 9.129, "b": 4.834, "c": 10.002, "beta": 91.36}, "sites": [["C", "2a", 0.0792, 0.0268, 0.2026], ["C", "2a", 0.0877, 0.22, 0.1007], ["C", "2a", 0.1992, 0.8565, 0.2316], ["C", "2a", 0.2145, 0.2439, 0.0265], ["C", "2a", 0.2511, 0.308, 0.4716], ["C", "2a", 0.2704, 0.9816, 0.6227], ["C", "2a", 0.3016, 0.5, 0.3673], ["C", "2a", 0.3269, 0.8779, 0.159], ["C", "2a", 0.3329, 0.072, 0.0561], ["H", "2a", -0.0192, 1.0067, 0.2605], ["H", "2a", -0.0062, 0.3511, 0.0783], ["H", "2a", 0.041, 0.9971, 0.6462], ["H", "2a", 0.2205, 0.3951, 0.9467], ["H", "2a", 0.3365, 0.3812, 0.2803], ["H", "2a", 0.3958, 0.6187, 0.4055], ["H", "2a", 0.4209, 0.7477, 0.1813], ["H", "2a", 0.4322, 0.087, -0.0008], ["O", "2a", 0.1812, 0.6747, 0.3352], ["O", "2a", 0.3491, 0.1348, 0.5321], ["N", "2a", 0.12, 0.2784, 0.5126], ["N", "2a", 0.1337, 0.0776, 0.6083], ["S", "2a", 0.3424, 0.7423, 0.7211]], "relaxed_in": "r²SCAN+rVV10", "starting_structure": "a measured one from the Crystallography Open Database"}, "ground_state": {"method": "r²SCAN+rVV10", "program": "our DFT code", "energy_above_hull_meV_per_atom": 295, "magnetic_order": "none"}, "notes_on_the_results": {"notes": ["What a shell has below the lowest energy that is counted, as in the 2s bands of N, O and F, is left out, so its count can be short. That limit may run through a band here, so the marks and centres of H 1s, O 2p and N 2p may depend on it.", "The remaining notes are on the crystal's structure and ground state.", "Its volume ends 6% smaller than in the measured structure from which it began. The calculation leaves out thermal and zero-point expansion."]}, "run_times": {"this_property": ["Our DFT code, r²SCAN+rVV10 single point with density of states (44 atoms, 45 k-points, 432-point k-mesh for the density of states): 1.9 min on 16 vCPUs (AMD EPYC)."]}}